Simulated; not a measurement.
{"formula": "CdIn2GeN4", "space_group": "I-42m", "property": "refractive index and optical absorption", "method": {"name": "r²SCAN by independent particles, moved to HSE06's gap, without excitons, local fields, phonons or spin–orbit coupling", "program": "dft", "known_error": "In our tests on 54 crystals with direct gaps over 1.2 eV, it missed the refractive index measured below the gap by 3% on average, while Abbe numbers were about a quarter too high, and absorption near the edge was often only half the measured."}, "notes": ["The onsets share the error of HSE06's gap. In our tests on 150 semiconductors to which it gave 1 to 4 eV, HSE06 missed the measured gap by 0.3 eV on average, and was up to about 1 eV too narrow in ionic ones."], "caution": "Some of these results are doubtful; see the notes after them.", "values": {"refractive_index_at_long_wavelengths": 2.56, "electronic_permittivity": 6.53, "refractive_index_at_589_nm": 2.61, "refractive_index_at_589_nm_by_polarisation": {"across c": 2.64, "along c": 2.55}, "birefringence_at_long_wavelengths": 0.02, "birefringence_at_589_nm": 0.085, "abbe_number": null, "onset_of_direct_absorption_at_1_per_μm_eV": 1.21, "onset_above_band_gap_eV": 0.06, "onset_of_direct_absorption_at_10_per_μm_eV": 2.38, "direct_absorption_at_589_nm_per_μm": 8.5, "efficiency_of_an_ideal_solar_cell_0.5_μm_thick_by_direct_absorption_percent": 31.1}, "structure": {"cell": {"a": 4.97, "c": 9.271}, "sites": [["Cd", "2a", 0, 0, 0], ["In", "4d", 0, 0.5, 0.25], ["Ge", "2b", 0, 0, 0.5], ["N", "8i", 0.2158, 0.2158, 0.3821]], "relaxed_in": "r²SCAN", "starting_structure": "a calculated one from the Alexandria database"}, "ground_state": {"method": "r²SCAN", "program": "dft", "energy_above_hull_meV_per_atom": 13, "magnetic_order": "none"}, "notes_on_the_results": {"notes": ["Every transition is moved up by 0.71 eV, which makes the least direct gap 1.15 eV, as in HSE06. That is also its band gap.", "The transition across r²SCAN's least direct gap, at Γ, is allowed: its Kane energy 2|p|²/m is 2.70 eV, as a mean over polarisations (0.00 across c and 8.1 along c).", "Some polarisation reaches 1 per μm at 1.16 eV, and at 1.33 eV all of them do, a spread of 0.17 eV. By axis, it is first reached at 1.33 eV across c and 1.16 eV along c.", "Up to 8 eV, the mean ε₂, smoothed, has peaks of 4.9 at 5.5 eV and 5.5 at 6.3 eV.", "Light of 589 nm lies above the direct gap, so the index there is the real part of a complex one, which we haven't tested and which can change fast with the wavelength. The mean index doesn't rise from 656 nm to 486, where it is 2.65 and 2.55, so it has no Abbe number.", "Sunlight (AM1.5G) offers 42.2 mA/cm² above the band gap of 1.15 eV, of which a film 500 nm thick on a mirror, with no reflection at its front, absorbs 39.3. With only the radiative loss of a perfect absorber with that gap, a film's efficiency would be 31.1%. That is as uncertain as the absorption near the edge.", "The shift exceeds the gap that it corrects, so the strength of the absorption near the edge is uncertain.", "The remaining notes are on the crystal's structure and ground state.", "In r²SCAN, a gap as narrow as this crystal's is often half the real one, or less."]}, "run_times": {"this_property": ["HSE06 single point with band energies (8 atoms, 147 k-points, bands at 3 k-points): 24 s on 16 vCPUs (AMD EPYC).", "r²SCAN single point with independent-particle optics, 2 runs (8 atoms, 288 k-points): 13 s (1 k-point for the optics, 10 empty bands) and 3.0 min (25 empty bands) on 4 vCPUs (AMD EPYC).", "Together these used 19 vCPU-minutes."]}}